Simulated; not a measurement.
{"material": "amorphous Al₃₇Sr₃₀B₂₇Si₆ oxide", "family": "silicate glasses and oxynitrides", "design": {"base": "Al", "second": "Sr", "second_percent": 30, "third": "B", "third_percent": 27, "fourth": "Si", "fourth_percent": 6, "nitrogen": 0}, "nominal_atomic_percent": {"Al": 15.55, "B": 11.34, "O": 57.98, "Si": 2.52, "Sr": 12.61}, "method": "One cell of this glass, which learned potentials quenched from the melt and DFT then relaxed. One cell's values scatter about the glass's. Springs kept the hot anions from pairing. So fast a quench leaves more disorder than a real glass has, and the composition may really crystallise or unmix. VASP then calculated the cells in r²SCAN+rVV10 at one k-point, without spin. A cell counts as relaxed if no force is over 0.15 eV/Å. A learned potential proposes how the ions follow a strain or a field, and directions in which it slides are pinned. That can leave one cell's modulus a fifth too high. The moduli are Voigt's averages, an upper bound. Neighbours are counted within 1.32 times the cation's usual distance to its three nearest anions, and their means are over the cations. The mean bond length averages each kind of bond's median. The formation energy is from the elements' crystals and molecules, whose runs had their own cutoff and k-meshes, with no correction. The electrons' responses are plain r²SCAN's. The spectrum is of independent electrons on a finer mesh, with the empty bands raised by HSE06's shift. Tauc's line is fitted where α is 30,000 to 200,000 per cm, and no gap is given where it ends well below the cells' lowest transitions. The index is at 633 nm, from ε∞ in a finite field, with that spectrum's dispersion.", "check_against_measurements": {"summary": "Against measurements on dense films and bulk glasses of oxides and oxynitrides, this method's mean error, and its root-mean-square error in a change, were: density 1% low and 5% (45 cases); Young's modulus 18% low and 21% (29 cases); index 1% high and 3% (34 cases); dielectric constant κ 3% low and 37% (76 cases); Tauc gap 13% low and 23% (31 cases, and 1 with no value). Over amorphous materials of all sorts, they were 1% high and 2% for 50 bond lengths, and 1% high and 13% for 53 coordination numbers. No formation energy or thermal conductivity was compared.", "properties": {"density": {"bar": "met", "least_change_taken_as_resolved": "12%"}, "Young's modulus": {"bar": "missed, with an error in a change of 21% (23% among films), against a bar of 11% and 64% for predicting no change", "least_change_taken_as_resolved": "26%"}, "refractive index": {"bar": "missed, with an error in a change of 4.1% among films, against a bar of 3.5% and 19% for predicting no change", "least_change_taken_as_resolved": "7%"}, "dielectric constant κ": {"bar": "missed, with an error in a change of 37% (45% among films), against a bar of 15% and 90% for predicting no change", "least_change_taken_as_resolved": "57%"}, "Tauc gap": {"bar": "missed, with an error in a change of 23%, against a bar of 9% and 39% for predicting no change", "least_change_taken_as_resolved": "26%"}, "mean bond length": {"bar": "missed, with an error in a change of 2.7% among films, against a bar of 2% and 22% for predicting no change", "least_change_taken_as_resolved": "4%"}, "mean coordination number": {"bar": "missed, with an error in a change of 13% (15% among films), against a bar of 10% and 69% for predicting no change", "least_change_taken_as_resolved": "17%"}}}, "atoms_in_the_cell": {"Al": 15, "B": 11, "O": 57, "Si": 3, "Sr": 12}, "density_g_per_cm3": 3.295, "youngs_modulus_gpa": 59.592, "mean_coordination": 4.854, "mean_bond_length_angstrom": 2.089, "formation_energy_ev_per_atom": -3.089, "static_dielectric_constant": 8.365, "refractive_index": 1.627, "tauc_gap_ev": 5.805, "bulk_modulus_gpa": 60.054, "shear_modulus_gpa": 22.325, "electronic_dielectric_constant": 2.605, "hse06_gap_between_levels_at_gamma_ev": 5.227, "failures": [], "structure_from_the_learned_potential": {"cubic_cell_side_angstrom": 11.1, "positions_angstrom": {"Al": [[7.154, 9.099, 0.26], [5.875, 1.753, 6.197], [6.369, 0.369, 9.108], [5.999, 10.869, 4.101], [6.803, 6.116, 0.111], [10.319, 9.693, 1.601], [8.29, 9.137, 3.922], [7.65, 3.459, 9.905], [4.275, 7.74, 0.378], [3.62, 3.558, 6.403], [7.523, 6.202, 3.263], [3.184, 6.014, 8.045], [9.927, 3.299, 0.828], [4.984, 10.104, 6.89], [4.731, 4.68, 10.548]], "B": [[1.985, 1.731, 7.725], [4.722, 10.148, 1.621], [2.423, 9.166, 7.05], [5.08, 1.985, 10.255], [10.901, 0.701, 0.837], [8.392, 0.798, 6.989], [1.599, 8.084, 0.714], [2.065, 1.524, 5.244], [1.013, 4.326, 1.922], [4.911, 8.175, 8.622], [10.26, 8.367, 4.692]], "O": [[9.1, 8.519, 5.436], [8.67, 9.277, 1.183], [9.693, 0.572, 6.725], [5.481, 0.571, 7.449], [6.356, 2.168, 9.694], [5.387, 9.658, 5.241], [3.369, 10.033, 7.544], [9.069, 4.932, 10.132], [1.468, 1.248, 8.882], [7.926, 0.24, 8.179], [2.77, 7.723, 1.307], [3.485, 5.094, 9.474], [10.287, 0.382, 2.058], [4.544, 7.136, 7.804], [6.449, 4.739, 10.151], [5.019, 6.157, 0.472], [2.831, 2.662, 5.059], [5.536, 10.982, 2.363], [7.33, 7.606, 10.459], [1.515, 6.558, 8.286], [4.434, 2.97, 10.975], [0.526, 4.651, 3.202], [10.112, 3.607, 5.078], [11.094, 1.97, 0.39], [10.389, 7.818, 9.276], [11.035, 3.934, 8.538], [2.844, 2.785, 7.787], [0.045, 10.674, 0.109], [3.416, 10.398, 1.486], [7.206, 7.926, 3.422], [1.58, 8.147, 10.43], [2.168, 3.733, 1.659], [1.315, 9.081, 7.96], [5.349, 3.373, 6.476], [9.275, 5.731, 7.467], [5.335, 1.282, 4.602], [9.162, 5.641, 3.757], [8.469, 3.348, 8.331], [7.709, 5.865, 1.531], [1.588, 1.179, 6.498], [5.853, 9.062, 8.093], [0.071, 4.603, 0.866], [7.64, 1.623, 6.151], [10.105, 9.23, 3.484], [0.245, 7.672, 4.892], [4.654, 0.726, 10.043], [1.719, 0.731, 4.18], [5.397, 8.989, 1.08], [4.311, 8.36, 9.836], [9.491, 3.191, 2.55], [6.415, 5.502, 4.405], [0.494, 8.394, 1.474], [8.548, 2.566, 0.036], [7.748, 10.786, 3.863], [3.131, 5.244, 6.459], [2.624, 8.512, 5.901], [7.033, 10.617, 10.55]], "Si": [[9.573, 4.592, 8.59], [0.839, 7.868, 8.953], [10.053, 4.304, 3.625]], "Sr": [[1.75, 3.476, 10.127], [10.119, 1.18, 4.512], [7.758, 0.782, 1.491], [9.78, 6.765, 0.415], [7.758, 4.245, 5.996], [0.471, 5.52, 6.165], [2.616, 10.519, 9.963], [1.817, 9.259, 3.751], [3.499, 1.87, 2.746], [10.164, 1.283, 9.007], [8.483, 8.216, 7.928], [4.892, 7.083, 5.262]]}}, "structure_relaxed_by_dft": {"cubic_cell_side_angstrom": 10.902, "positions_angstrom": {"Al": [[6.988, 8.804, 0.684], [5.942, 1.733, 6.154], [6.163, 10.887, 9.043], [5.848, 10.706, 4.0], [6.741, 5.856, 0.138], [10.319, 9.787, 1.581], [8.223, 9.028, 3.28], [7.363, 3.175, 9.573], [4.178, 7.44, 0.504], [3.696, 3.504, 6.328], [7.484, 6.07, 3.015], [3.199, 5.951, 7.929], [9.626, 3.589, 0.599], [4.816, 9.973, 6.749], [4.647, 4.475, 10.456]], "B": [[1.96, 1.769, 7.638], [4.416, 9.946, 1.652], [2.31, 8.988, 6.94], [4.907, 1.748, 10.088], [10.755, 0.976, 0.779], [8.248, 0.375, 6.907], [1.572, 7.876, 0.793], [2.006, 1.582, 5.175], [1.089, 4.4, 1.906], [4.826, 8.081, 8.596], [9.951, 8.281, 4.567]], "O": [[8.608, 8.211, 4.887], [8.634, 9.373, 1.369], [9.448, 10.726, 6.579], [5.394, 0.58, 7.331], [6.165, 1.893, 9.5], [5.233, 9.466, 5.12], [3.187, 9.962, 7.342], [9.246, 4.787, 10.012], [1.456, 1.28, 8.791], [7.772, 10.868, 8.152], [2.668, 7.366, 1.4], [3.503, 5.041, 9.351], [10.314, 0.639, 2.057], [4.546, 7.104, 7.669], [6.34, 4.555, 9.912], [4.993, 5.886, 0.631], [2.849, 2.667, 4.998], [5.196, 10.872, 2.333], [7.232, 7.424, 10.522], [1.49, 6.365, 8.168], [4.332, 2.766, 10.841], [0.611, 4.538, 3.234], [9.854, 3.488, 4.947], [10.875, 2.21, 0.248], [10.135, 7.697, 9.122], [10.882, 3.773, 8.146], [2.936, 2.718, 7.701], [0.032, 10.701, 0.04], [3.094, 10.14, 1.507], [7.242, 7.775, 2.501], [1.511, 7.889, 10.31], [2.27, 3.864, 1.591], [1.231, 8.897, 7.868], [5.434, 3.371, 6.424], [9.158, 5.7, 7.337], [5.357, 1.356, 4.554], [9.088, 5.614, 3.663], [8.293, 3.34, 8.112], [7.733, 5.324, 1.421], [1.405, 1.346, 6.413], [5.66, 9.119, 8.159], [0.148, 4.777, 0.916], [7.687, 1.383, 6.126], [10.085, 9.309, 3.488], [0.095, 7.648, 5.028], [4.471, 0.49, 9.926], [1.702, 0.749, 4.142], [5.114, 8.76, 1.272], [4.181, 8.104, 9.787], [9.307, 3.23, 2.349], [6.339, 5.636, 4.225], [0.521, 8.378, 1.516], [8.38, 2.497, 10.797], [7.55, 10.596, 3.623], [3.18, 5.181, 6.346], [2.546, 8.233, 5.859], [6.8, 10.265, 10.613]], "Si": [[9.47, 4.505, 8.395], [0.784, 7.656, 8.832], [9.894, 4.211, 3.499]], "Sr": [[1.671, 3.561, 9.927], [9.885, 1.048, 4.531], [7.525, 0.937, 1.423], [9.615, 6.818, 0.437], [7.663, 4.377, 5.819], [0.508, 5.373, 5.984], [2.409, 10.288, 9.848], [1.754, 9.16, 3.759], [3.422, 1.94, 2.675], [9.998, 1.245, 8.8], [8.566, 8.332, 7.46], [4.614, 6.916, 5.107]]}}, "run_times": ["melt and quench on the learned potential PET-MAD-S 1.6 (with VASP's single points, to correct its pressure), 6 runs (98 to 102 atoms): 8,747 to 10,978 s each on 4 vCPUs (AMD EPYC).", "r²SCAN+rVV10 relaxation in VASP, 6 runs (98 to 102 atoms): 200 to 1,417 s each on 16 vCPUs (AMD EPYC, Intel Xeon).", "r²SCAN response to a field in VASP, 4 runs (98 to 102 atoms): 1,292 to 2,056 s each on 16 vCPUs (AMD EPYC, Intel Xeon).", "r²SCAN+rVV10 force constants in VASP, 4 runs (98 to 102 atoms): 477 to 745 s each on 16 vCPUs (AMD EPYC, Intel Xeon).", "r²SCAN+rVV10 elastic constants in VASP, 6 runs (98 to 102 atoms): 741 to 1,561 s each on 16 vCPUs (AMD EPYC).", "HSE06 levels in VASP, 4 runs (98 to 102 atoms): 181 to 203 s each on 16 vCPUs (AMD EPYC).", "r²SCAN optical spectrum in VASP, 4 runs (98 to 102 atoms): 531 to 898 s each on 16 vCPUs (AMD EPYC)."]}